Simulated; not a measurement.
{"formula": "Cu3SeS2", "space_group": "Cmcm", "property": "optical response and colour of a metal", "method": {"name": "r²SCAN", "program": "dft", "known_error": "In our tests on 21 metals, its reflectance near 633 nm missed the measured one by 4 percentage points in the median, but by 19 to 28 in copper, TiN and AuAl₂, and in an earlier test by 38 in VN."}, "notes": ["The spectrum is that of independent particles, without local fields or spin–orbit coupling. The free electrons' damping isn't calculated, but taken as 0.1 eV. The transitions between bands are smeared by 0.1 eV, and their lifetimes, which would smooth peaks and dips, are left out.", "A reflectance is a flat surface's at normal incidence, and the colour is that of its mirror reflection in daylight. They and ε are means over polarisations. The film is free-standing and has that mean ε, and the sunlight is AM1.5G. The sphere is far smaller than the wavelength, and a value for a range is a mean over photon energy. The dip is the lowest clear local minimum from 390 to 750 nm, and its place is only rough.", "r²SCAN puts the filled d bands of Cu too high, so any transitions from them begin too low, in a true metal by some tenths of an eV.", "The lowest plasmon is taken as the first energy at which ε₁ rises through zero with an ε₂ under 2, or under 5 if that zero is sharp. The strongest peak of energy loss can lie far higher."], "values": {"unscreened_plasma_energy_of_free_electrons_eV": 3.4, "least_unscreened_plasma_energy_over_polarisations_eV": 1.23, "polarisation_of_plasmon_and_onset": "along a", "lowest_plasmon_eV": 1.81, "interband_onset_eV": null, "width_of_clear_window_above_plasmon_eV": 0.36, "reflectance_percent": {"450 nm": 29, "550 nm": 22, "633 nm": 16, "650 nm": 15}, "permittivity_at_633_nm": {"ε1": 5.5, "ε2": 1.9}, "dip_in_reflectance": {"wavelength_nm": 660, "reflectance_percent": 15}, "interband_ε2": {"0.5 eV": 11, "0.75 eV": 4.3, "1 eV": 4.4, "1.25 eV": 4.2, "1.5 eV": 2.0, "2 eV": 2.0, "3 eV": 4.6, "5 eV": 8.1}, "colour_CIELAB": {"L*": 53, "a*": -5, "b*": -11, "C*": 12}, "sunlight_absorbed_by_an_opaque_piece_percent": 60, "daylight_through_a_10_nm_film_percent": 64, "width_of_hyperbolic_range_eV": 0.56, "absorption_of_a_small_sphere_in_water_um2_per_um3": {"400 to 700 nm": 13, "700 to 1350 nm": 22}, "mean_interband_ε2_from_800_to_2500_nm": 4.4}, "structure": {"cell": {"a": 3.843, "b": 6.766, "c": 16.58}, "sites": [["Cu", "4c", 0, 0.1086, 0.25], ["Cu", "8f", 0, 0.1595, 0.6014], ["Se", "4c", 0, 0.7791, 0.25], ["S", "8f", 0, 0.4935, 0.5638]], "relaxed_in": "r²SCAN", "starting_structure": "a calculated one from the Open Quantum Materials Database"}, "ground_state": {"method": "r²SCAN", "program": "dft", "energy_above_hull_meV_per_atom": 68, "magnetic_order": "none"}, "notes_on_the_results": {"notes": ["The free electrons' plasma energy is 3.40 eV (4.1 along a, 4.1 along b and 1.2 along c). The plasmon is given for light polarised along a, where the crystal conducts best. With the transitions between bands, the lowest plasmon lies at 1.81 eV, where that polarisation's ε₁ rises through zero and ε₂, with the free electrons' part, is 0.99. By axis, the lowest plasmons are: 1.81 eV along a, 1.69 eV along b and none under 8 eV (a zero at 0.52 eV is too damped) along c.", "Up to 8 eV, the mean ε₂ of the transitions between bands has local peaks of 8.0 at 2.7 eV and 8.2 at 5.0 eV. For light polarised along a, the ε₂ of the transitions between bands is already over 1 at 0.3 eV, the lowest energy that is looked at, so no onset is given. But it falls under 1 higher up. Counting only energies below 5 eV, it stays there longest from 1.50 eV, and that stretch ends at 2.16 eV. It stays under 1 from the plasmon up to 2.16 eV, which is a clear window of 0.36 eV.", "At 633 nm, by axis, ε is 1.4 + 0.98i along a, 2.8 + 2.1i along b and 12 + 2.6i along c. Depending on the polarisation, it reflects 4% along a, 12% along b and 31% along c, a contrast of 27 points.", "Between 0.5 and 5 eV, a small sphere of it in water absorbs with its most prominent peak at 1.51 eV, where its cross-section for each volume is 56 μm² per μm³ and ε is −3.4 + 1.5i for the polarisation that absorbs most. The sphere's plasmon needs ε₁ near −3.5 and a small ε₂.", "From 0.61 eV to 1.17 eV the crystal is hyperbolic: ε₁ is negative for one polarisation and positive for another, and in both larger in size than ε₂. The loss matters least at 0.76 eV, where ε is −31 + 9.5i along a, −27 + 7.3i along b and 8.9 + 3.3i along c. Its lower end is set by the positive ε₁, and just beyond it ε is 3.8 + 3.9i along c. Its upper end is set by the positive ε₁, and just beyond it ε is 8.2 + 8.3i along c. The next widest such range is from 1.41 to 1.69 eV."]}, "run_times": {"this_property": ["r²SCAN single point with independent-particle optics (12 atoms, 363 k-points, 150 bands, k·p interpolation between the k-points): 4.5 min on 4 vCPUs (Intel Xeon)."]}}